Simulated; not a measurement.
{"formula": "Ba3Nb2MoO9", "space_group": "P-3m1", "property": "lattice thermal conductivity", "of": {"temperature_K": 600}, "method": {"name": "the phonons' Boltzmann equation with three-phonon, four-phonon and isotope scattering but none by electrons or spins, and wave-like tunnelling between branches, on forces from r²SCAN+U", "program": "The DFT code, phono3py 4.13 and FourPhonon 1.3, with our own scripts for the force constants", "known_error": "In our test on six metals, against the lattice's part in published calculations that have the electrons' scattering, three came within 15% and three were about 2 to 4 times too high, and four carbides and nitrides that we checked for their high values were 4 to 9 times too high."}, "notes": ["The crystal is taken as perfectly ordered, and any mixing of its elements on one kind of site, as in a solid solution, would usually lower the conductivity, and greatly if their masses differ widely.", "The conductivity is a mean over directions, for the perfect lattice as it is at 0 K, whether or not that survives to this temperature.", "The force constants were fitted to the forces in 84 randomly displaced supercells, without the long-range forces of Born charges, which need a gap.", "The forces are those of the ferromagnetic state that was calculated, at 0 K. Heat that the spins carry is left out, and so is their scattering of phonons. That scattering would lower the lattice's part, above all where the spins are disordered.", "The strongest bonds set the cubic forces' share, which says little of a loosely held atom.", "The carriers' medians are weighted by the heat that each mode carries, and that of the free path needn't be the product of the other two. These medians follow whichever modes still carry the heat, so more scattering can raise them.", "Branches are counted from the lowest at each wavevector.", "The phonons' mesh has 567 wavevectors, and a listed mode's share of the heat is that of all its equivalent wavevectors together. The modes nearest Γ also stand for the longer waves that the mesh misses, so their shares, and those of the lowest frequencies, depend on the mesh.", "Tunnelling between branches is in the conductivity, and is left out of the shares of the heat and of the medians.", "An element's sites are numbered in the order in which the structure lists them.", "The heat capacity and the diffusivity too are the vibrations' alone.", "The supercells' electrons are smeared by 0.2 eV, which weakens any anomaly that comes from the Fermi surface.", "Wavevectors q are in the reciprocal axes of the conventional cell.", "The remaining notes are on the crystal's structure and ground state.", "r²SCAN+U can choose the wrong magnetic order, or give one to a crystal that really has none."], "caution": "Some of these results are doubtful; see the notes after them.", "values": {"conductivity_W_per_m_K": 4.1, "conductivity_by_axis_W_per_m_K": {"a": 4.1, "b": 4.1, "c": 4.2}, "isotopically_pure_conductivity_W_per_m_K": 4.1, "conductivity_in_100_nm_grains_W_per_m_K": 3.3, "frequency_below_which_heat_is_carried_in_100_nm_grains_cm-1": {"50%": 109, "90%": 320}, "percent_of_heat_by_the_lowest_three_branches_in_100_nm_grains": 47, "lattice_thermal_diffusivity_mm2_per_s": 1.5, "isochoric_heat_capacity_MJ_per_m3_K": 2.82, "heat_carriers": {"median_free_path_nm": 13, "median_speed_km_per_s": 3.1, "median_lifetime_ps": 4.4, "percent_of_heat_capacity_that_carries_half_the_heat": 0.99}, "frequency_below_which_heat_is_carried_cm-1": {"50%": 73, "90%": 261}, "percent_of_heat_by_frequency_cm-1": {"0 to 50": 33, "50 to 100": 27, "100 to 150": 5, "150 to 200": 16, "200 to 250": 7, "250 to 300": 3, "300 to 350": 2, "350 to 400": 3, "over 400": 3}, "percent_of_heat_by_branch": {"1": 20, "2": 17, "3": 21, "4": 1, "5": 1, "6": 0, "7 to 45": 39}, "modes_that_carry_the_most_heat": [{"branch": 3, "at": "q = (1/9, 0, 0)", "equivalent_wavevectors": 6, "frequency_cm-1": 47, "speed_km_per_s": 5.9, "lifetime_ps": 20, "percent_of_heat": 7.8}, {"branch": 3, "at": "q = (0, 0, 1/7)", "equivalent_wavevectors": 2, "frequency_cm-1": 42, "speed_km_per_s": 6.1, "lifetime_ps": 30, "percent_of_heat": 3.9}, {"branch": 2, "at": "q = (1/9, 0, 0)", "equivalent_wavevectors": 6, "frequency_cm-1": 29, "speed_km_per_s": 3.7, "lifetime_ps": 21, "percent_of_heat": 3.2}, {"branch": 1, "at": "q = (1/9, 0, 0)", "equivalent_wavevectors": 6, "frequency_cm-1": 27, "speed_km_per_s": 3.6, "lifetime_ps": 23, "percent_of_heat": 3.2}, {"branch": 3, "at": "q = (1/9, 0, 1/7)", "equivalent_wavevectors": 6, "frequency_cm-1": 62, "speed_km_per_s": 5.5, "lifetime_ps": 10, "percent_of_heat": 2.9}, {"branch": 1, "at": "q = (0, 1/9, 1/7)", "equivalent_wavevectors": 6, "frequency_cm-1": 35, "speed_km_per_s": 3.3, "lifetime_ps": 24, "percent_of_heat": 2.5}, {"branch": 1, "at": "q = (1/9, 0, 1/7)", "equivalent_wavevectors": 6, "frequency_cm-1": 35, "speed_km_per_s": 3.4, "lifetime_ps": 23, "percent_of_heat": 2.5}, {"branch": 2, "at": "q = (0, 1/9, 1/7)", "equivalent_wavevectors": 6, "frequency_cm-1": 35, "speed_km_per_s": 3.4, "lifetime_ps": 22, "percent_of_heat": 2.4}], "heat_capacity_weighted_anharmonic_linewidth_percent_of_frequency": 3.7, "cubic_forces_at_classical_thermal_displacements_percent_of_harmonic": 21, "four_phonon_percent_of_heat_carrying_phonons_scattering": 10, "tunnelling_percent_of_conductivity": 15}, "structure": {"cell": {"a": 5.81, "c": 7.125}, "sites": [["Ba", "1a", 0, 0, 0], ["Ba", "2d", "1/3", "2/3", 0.3366], ["Nb", "2d", "1/3", "2/3", 0.8311], ["Mo", "1b", 0, 0, 0.5], ["O", "3e", 0.5, 0, 0], ["O", "6i", 0.1707, 0.8293, 0.6736]], "relaxed_in": "r²SCAN+U (U = 2.7 eV on Mo)", "starting_structure": "a calculated one from the Alexandria database"}, "ground_state": {"method": "r²SCAN+U", "program": "dft", "energy_above_hull_meV_per_atom": 25, "magnetic_order": "ferromagnetic"}, "notes_on_the_results": {"notes": ["In r²SCAN+U the crystal has no gap, or one of under 0.1 eV. Heat that electrons carry, which is most of a good metal's, is left out, and so is their scattering of phonons. In our test, InAs, InSb and black phosphorus, whose calculated gaps are under 0.1 eV, came within 13% of their measured conductivities. Cu, TiC and θ-TaN came within 15% of the lattice's part in published calculations that have that scattering, but W was 4 times as high. Al was about 2 to 3.5 times as high as published even without it. TiN, HfN, TaC and NbC, which were checked for their high values, were 4 to 9 times as high as published lattice parts.", "The conductivity would be 10% higher without four-phonon scattering, and unchanged in the relaxation-time approximation.", "Our own correction for the longest sound waves, which phono3py's mesh samples poorly, gives 12% of the conductivity.", "The grains' walls are taken to scatter every phonon. The conductivity in grains includes 0.62 W/(m K) of tunnelling, which was calculated again with the walls' scattering added to the modes' widths.", "Tunnelling isn't calculated again for the mean values without four-phonon scattering and with one isotope of each element, but is held at 0.62 W/(m K).", "By the fitted force constants, the lowest optical mode at Γ is 102 cm⁻¹, moving the atoms mostly along c, with 95% of its kinetic energy on Ba (95% on Ba2); and the lowest mode of the waves that double the cell, at A, is 75 cm⁻¹, moving the atoms mostly perpendicular to c, with 75% of its kinetic energy on Ba (47% on Ba1 and 28% on Ba2) and 18% on Nb. A mode can be low because its atoms are heavy, so these shares needn't show which atom is held most loosely.", "A separate calculation of its harmonic spectrum, by frozen waves, found no imaginary mode at its own wavevectors.", "The remaining notes are on the crystal's structure and ground state.", "The lowest calculated mixture of competing phases rests on the fitted energy of Mo, with which that metal's compounds are usually off by 0.1 eV for each of its atoms, and seldom by over 0.3. Alloys and other metal-rich compounds of Mo are left out in r²SCAN+U, and one of them might lower the mixture.", "The Mo ions lie on a symmetry axis and, by a rough count from the net moment, may have their d level partly filled. Uniform strains that split it led to no clearly lower state, but no run started from a Jahn–Teller distortion that alternates from ion to ion. So r²SCAN+U could have missed a gap that needs such a distortion, or an order of the orbitals or charges.", "The ground state's Fermi level lies about 0.7 eV above a gap of about 0.9 eV, with 1 electron between them for every 15 atoms.", "The crystal comes out as a metal with its U, which suits insulators: a U favours moments, and an order of charges or orbitals that would open a gap can be missed."]}, "run_times": {"this_property": ["Drawing of randomly displaced supercells: 2 s on 4 vCPUs (AMD EPYC).", "r²SCAN+U single point, 88 runs (spin-polarised): from 34 s (45 atoms, 30 k-points) to 4.5 min (75 atoms, 48 k-points) on 16 vCPUs (AMD EPYC), summing to 2.3 h.", "phono3py and FourPhonon, phonon Boltzmann transport with three-phonon scattering and randomly sampled four-phonon processes, after a fit of force constants to given forces (15 atoms, 567 three-phonon q-points): 4.4 min on 16 vCPUs (AMD EPYC).", "Together these used 38 vCPU-hours."]}}